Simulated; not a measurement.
{"subject": "A step of wet etching: the Si–N bond of Si(NHSiH₃)₂(NH₂)–NH₂, attacked in water by HF with H₃O⁺, with 3 further water molecules", "context": "The cluster is a free molecule that stands for one site of silicon nitride, with no lattice to hold it. The etchant is met in acidified HF. Clusters and etchants are crossed systematically, so this needn't be a workable etch, and one step's rate isn't a film's etch rate.", "cluster_smiles": "N[Si:1](N[SiH3])(N[SiH3])[NH2:2]", "etchant_smiles": "[FH:3].[OH3+]", "numbered_atoms": "1 is the centre, 2 leaves it, and 3 or an atom like it attacks. Protons on N, O, S and halogens are free to move, so the names are of the starting forms.", "total_charge": 1, "method": {"search": "A learned potential (OrbMol-v2), with a correction for the solvent that we fitted to DFT, searched at random for the complexes, intermediates and saddles, with protons passing directly or by way of the other molecules. It kept only paths on which the named etchant breaks the named bond, though a water may bind the centre too, and which leave the cluster's other bonds whole. So an attack by another of the molecules, on another bond or on a capping group may be faster. Most of that search ran on a quicker network that we taught to copy the potential, which then refined the lowest. All structures are closed shells, so no path by way of radicals, or of the solid's own electrons and holes, was searched.", "structures_and_vibrations": "B3LYP-D4 in PySCF, in a C-PCM continuum of water with SMD's radii (but at least 2 Å for metals), then converged the lowest candidates, followed each saddle downhill to both its ends by relaxations in short steps, and gave the vibrations, by differences of its forces. Its basis is def2-SVP on H to F, and def2-TZVP on heavier atoms without the main groups' f functions, with diffuse functions on N, chalcogens and halogens. Every structure, vibration and energy here is from DFT or beyond. ", "energies": "Final energies are single points by PySCF, in the def2-TZVPD basis with density fitting, in SMD's continuum of water at 25 °C, with SMD18's radii for Br and I and at least 2 Å for each metal. Elements past Kr have def2's scalar-relativistic core potentials, and there is no other relativity, no spin–orbit coupling and no counterpoise correction. The second continuum is C-PCM, with 1.2 times the van der Waals radii (1.32 Å for H, and at least 2.4 Å for metals) and no surface tensions. The values in a vacuum are on the same structures. There most ions with two or more negative charges don't bind their last electrons, which only the basis holds in. CCSD(T) is a composite estimate of its basis limit in a vacuum, with ωB97M-V's solvation energy added: Hartree–Fock in quadruple zeta, MP2's correlation extrapolated from triple and quadruple zeta (both by PySCF), and Psi4's DLPNO-CCSD(T) less its local MP2 in triple zeta, with its normal cut-offs, but for a tight one on pairs and looser ones on triples. The bases are jun-cc-pV(n+d)Z for H, B to F and Al to Cl, cc-pwCVnZ for the d block, and aug-cc-pwCVnZ less its highest diffuse shell for the heavier p block, with core potentials from Cu on. The d block's outer cores and the heavier p block's d shells are correlated, and other cores are frozen. On 14 small reactions of ours, the local approximation was 0.014 eV (0.6% of their mean size) from canonical CCSD(T) on average, and at most 0.04 eV (3%), and bound every complex a little too weakly.", "charges_and_bond_orders": "Charges, Wiberg's bond orders (both in intrinsic atomic orbitals) and frontier levels are ωB97M-V's in SMD. Atoms are numbered by their lines in that point's own structure, and angles are in degrees.", "free_energies": "A free energy adds to each method's energy the zero-point and thermal terms of a rigid rotor and harmonic oscillator, with Grimme's free-rotor entropy for soft modes, at 1 mol/L. Each state is the lowest arrangement that was found for it, with no symmetry number or entropy of conformers, so values are for one bond. Changes of conformer and of hydrogen bonds, the moves of protons away from an intermediate's centre or within the reactants' and products' complexes, and a metal's uptake of water are all taken to be fast.", "barriers_and_rates": "The barrier is the largest rise in free energy along the path, from the separate reactants, their complex, or any intermediate that is reached before that rise's top. B3LYP-D4, with estimated thermal terms, judges which minima off the path are so reached. But where such a minimum seemed deep enough to raise the barrier, and its way in lay within about 30 kJ/mol of that top, ωB97M-V at 25 °C settles it for all methods. Every method's barrier is along the path that is lowest by ωB97M-V, which needn't be its own lowest. Rates are Eyring's, with no tunnelling or recrossing. The continuum is that of pure water at 25 °C at every temperature, which is a rough stand-in for a hot or concentrated bath, and its own entropy is counted in the energy. Bringing molecules together costs a gas's entropy here, so a barrier from the separate reactants probably grows too fast with temperature, by roughly 15 kJ/mol in 100 K, and these rates give no reliable activation energy."}, "known_errors": "These calculations missed their check against measurements, in every method. On 31 measured rates of molecules in water, ωB97M-V's barriers are 13 kJ/mol (17%) off on average, which is over a hundredfold in rate. It orders 49 of 53 clearly different pairs of molecules' rates rightly, but its differences are about as far off as the measured ones are large. Against 19 etch rates of Si, Ge and their compounds, each taken as one site's barrier, it's 27 kJ/mol (30%) off, and orders only 16 of 21 clear pairs rightly, so it doesn't predict selectivities. Its 22 activation energies are 30 kJ/mol (51%) too low on average. No molecule tested an oxidation, fluoride's attack on Si, or any bond of Si or Ge but Si–O, and nothing tested HfO₂, ZrO₂, a low-k film or any III–V compound but AlN. For Si–N bonds, ωB97M-V's barriers are 38 kJ/mol (40%) too low on average against six etch rates of silicon nitride, and they wrongly make it faster than silica in dilute HF. In our own tests, three new searches in place of the one, with an earlier and less thorough way of following them up, moved 102 barriers by 4 kJ/mol (6%) on average, 13 of them by over 10, and by at most 26. Converging and vibrating the structures again in a triple-zeta basis on every atom moved 21 smaller cases' barriers by 1.2 kJ/mol (1.4%) on average, and by at most 4. The forces leave out the grid's response. Adding it, on a finer grid, moved 34 structures' free energies by 0.3 kJ/mol on average (0.4% of a typical barrier), and by at most 3.", "separate_reactants": {"about": "The zero of every level is the cluster alone at 1 mol/L, and the etchant together with its waters at 1 mol/L, each in the continuum. That leaves out the coming together of HF and H₃O⁺ from a dilute bath, whose free energy is +21 kJ/mol by ωB97M-V at 1 mol/L, from three waters round each.", "cluster": {"centre": "Si2", "centre's_charge": 1.74, "centre's_neighbours": [{"atoms": "Si2–N3", "group": "NH₂, which leaves", "length_ang": 1.723, "bond_order": 0.78, "charge": -1.05, "hydrogen_bonds_accepted": 0}, {"atoms": "Si2–N1", "group": "NH₂", "length_ang": 1.717, "bond_order": 0.82, "charge": -1.05, "hydrogen_bonds_accepted": 0, "angle_from_the_leaving_atom": 124}, {"atoms": "Si2–N4", "group": "NH(Si)", "length_ang": 1.727, "bond_order": 0.76, "charge": -1.2, "hydrogen_bonds_accepted": 0, "angle_from_the_leaving_atom": 103}, {"atoms": "Si2–N6", "group": "NH(Si)", "length_ang": 1.727, "bond_order": 0.76, "charge": -1.2, "hydrogen_bonds_accepted": 0, "angle_from_the_leaving_atom": 103}], "highest_filled_eV": -9.36, "lowest_empty_eV": 0.837}, "etchant_with_its_waters": {"molecules": "HF + H₃O⁺ + 3 H₂O", "highest_filled_eV": -12.274, "imaginary_modes_counted_as_real_per_cm": ["30i"]}}, "mechanism": "associative: the centre takes a new group, and the bond breaks afterwards", "lowest_path_found": [{"point": "the reactants' complex", "molecules": "Si₃H₁₄N₄²⁺ + F⁻ + 4 H₂O", "free_energy_at_25_C_kJ_per_mol": {"ωB97M-V": -25.1, "PBE0-D3(BJ)": -33.6, "r²SCAN-D4": -27.9, "LC-ωPBE-D3(BJ)": -32.1, "CCSD(T)": -23.6, "ωB97M-V in C-PCM": -29.1}, "energy_without_thermal_terms_by_ωB97M-V_kJ_per_mol": -101.4, "centre": "Si2", "centre's_charge": 1.8, "centre's_neighbours": [{"atoms": "Si2–N7", "group": "NH₃, which leaves", "length_ang": 1.811, "bond_order": 0.61, "charge": -0.81, "hydrogen_bonds_accepted": 0}, {"atoms": "Si2–N1", "group": "NH₃", "length_ang": 1.801, "bond_order": 0.62, "charge": -0.83, "hydrogen_bonds_accepted": 0, "angle_from_the_leaving_atom": 101}, {"atoms": "Si2–N3", "group": "NH(Si)", "length_ang": 1.681, "bond_order": 0.9, "charge": -1.18, "hydrogen_bonds_accepted": 0, "angle_from_the_leaving_atom": 113}, {"atoms": "Si2–N5", "group": "NH(Si)", "length_ang": 1.681, "bond_order": 0.89, "charge": -1.18, "hydrogen_bonds_accepted": 0, "angle_from_the_leaving_atom": 106}]}, {"point": "saddle 1", "what": "Between the two ends of its descents, Si2–F8 forms, H25 moves from F8 to O9 and H26 moves from O9 to O12.", "unstable_mode_per_cm": "164i", "that_mode_mostly_changes": ["Si2–F8", "O9–H25", "F8–H25"], "free_energy_at_25_C_kJ_per_mol": {"ωB97M-V": -15.2, "PBE0-D3(BJ)": -12.2, "r²SCAN-D4": -14.3, "LC-ωPBE-D3(BJ)": -15.8, "CCSD(T)": -8.8, "ωB97M-V in C-PCM": -17.0}, "energy_without_thermal_terms_by_ωB97M-V_kJ_per_mol": -86.7, "centre": "Si2", "centre's_charge": 1.75, "centre's_neighbours": [{"atoms": "Si2–N7", "group": "NH₃, which leaves", "length_ang": 1.897, "bond_order": 0.51, "charge": -0.77, "hydrogen_bonds_accepted": 0}, {"atoms": "Si2–N1", "group": "NH₂", "length_ang": 1.721, "bond_order": 0.82, "charge": -1.0, "hydrogen_bonds_accepted": 1, "angle_from_the_leaving_atom": 96}, {"atoms": "Si2–N3", "group": "NH(Si)", "length_ang": 1.707, "bond_order": 0.82, "charge": -1.18, "hydrogen_bonds_accepted": 0, "angle_from_the_leaving_atom": 97}, {"atoms": "Si2–N5", "group": "NH(Si)", "length_ang": 1.701, "bond_order": 0.8, "charge": -1.19, "hydrogen_bonds_accepted": 0, "angle_from_the_leaving_atom": 101}, {"atoms": "Si2–F8", "group": "F", "length_ang": 2.361, "bond_order": 0.14, "charge": -0.57, "hydrogen_bonds_accepted": 1, "angle_from_the_leaving_atom": 172}], "other_changing_bonds": [{"atoms": "F8–H25", "length_ang": 1.142, "bond_order": 0.4}, {"atoms": "O9–H25", "length_ang": 1.203, "bond_order": 0.42}, {"atoms": "O12–H26", "length_ang": 1.569, "bond_order": 0.17}]}, {"point": "intermediate 1", "what": "an adduct", "molecules": "Si₃H₁₃N₄F + H₃O⁺ + 3 H₂O", "free_energy_at_25_C_kJ_per_mol": {"ωB97M-V": -56.9, "PBE0-D3(BJ)": -58.9, "r²SCAN-D4": -63.0, "LC-ωPBE-D3(BJ)": -58.4, "CCSD(T)": -57.7, "ωB97M-V in C-PCM": -56.6}, "energy_without_thermal_terms_by_ωB97M-V_kJ_per_mol": -144.0, "centre": "Si2", "centre's_charge": 1.76, "centre's_neighbours": [{"atoms": "Si2–N7", "group": "NH₃, which leaves", "length_ang": 1.996, "bond_order": 0.43, "charge": -0.77, "hydrogen_bonds_accepted": 0}, {"atoms": "Si2–N1", "group": "NH₂", "length_ang": 1.755, "bond_order": 0.75, "charge": -0.99, "hydrogen_bonds_accepted": 1, "angle_from_the_leaving_atom": 88}, {"atoms": "Si2–N3", "group": "NH(Si)", "length_ang": 1.73, "bond_order": 0.78, "charge": -1.18, "hydrogen_bonds_accepted": 0, "angle_from_the_leaving_atom": 91}, {"atoms": "Si2–N5", "group": "NH(Si)", "length_ang": 1.774, "bond_order": 0.7, "charge": -1.14, "hydrogen_bonds_accepted": 1, "angle_from_the_leaving_atom": 90}, {"atoms": "Si2–F8", "group": "F", "length_ang": 1.748, "bond_order": 0.44, "charge": -0.59, "hydrogen_bonds_accepted": 1, "angle_from_the_leaving_atom": 178}]}, {"point": "saddle 2", "what": "Between the two ends of its descents, H29 moves from O10 to O11 and H32 moves from O11 to N1.", "unstable_mode_per_cm": "632i", "that_mode_mostly_changes": ["O10–H29", "O11–H29"], "free_energy_at_25_C_kJ_per_mol": {"ωB97M-V": -58.5, "PBE0-D3(BJ)": -62.7, "r²SCAN-D4": -68.8, "LC-ωPBE-D3(BJ)": -61.8, "CCSD(T)": -57.7, "ωB97M-V in C-PCM": -58.3}, "energy_without_thermal_terms_by_ωB97M-V_kJ_per_mol": -138.6, "note": "By ωB97M-V, with the thermal terms, it lies under a neighbouring minimum, and so is no barrier from that side.", "centre": "Si2", "centre's_charge": 1.76, "centre's_neighbours": [{"atoms": "Si2–N7", "group": "NH₃, which leaves", "length_ang": 1.994, "bond_order": 0.43, "charge": -0.77, "hydrogen_bonds_accepted": 0}, {"atoms": "Si2–N1", "group": "NH₂", "length_ang": 1.774, "bond_order": 0.7, "charge": -0.96, "hydrogen_bonds_accepted": 1, "angle_from_the_leaving_atom": 88}, {"atoms": "Si2–N3", "group": "NH(Si)", "length_ang": 1.728, "bond_order": 0.78, "charge": -1.18, "hydrogen_bonds_accepted": 0, "angle_from_the_leaving_atom": 91}, {"atoms": "Si2–N5", "group": "NH(Si)", "length_ang": 1.76, "bond_order": 0.72, "charge": -1.15, "hydrogen_bonds_accepted": 1, "angle_from_the_leaving_atom": 90}, {"atoms": "Si2–F8", "group": "F", "length_ang": 1.746, "bond_order": 0.44, "charge": -0.59, "hydrogen_bonds_accepted": 1, "angle_from_the_leaving_atom": 178}], "other_changing_bonds": [{"atoms": "N1–H32", "length_ang": 1.559, "bond_order": 0.23}, {"atoms": "O10–H29", "length_ang": 1.233, "bond_order": 0.4}, {"atoms": "O11–H29", "length_ang": 1.186, "bond_order": 0.44}, {"atoms": "O11–H32", "length_ang": 1.059, "bond_order": 0.61}]}, {"point": "intermediate 2", "what": "an adduct", "molecules": "Si₃H₁₄N₄F⁺ + 4 H₂O", "free_energy_at_25_C_kJ_per_mol": {"ωB97M-V": -103.1, "PBE0-D3(BJ)": -98.2, "r²SCAN-D4": -99.5, "LC-ωPBE-D3(BJ)": -101.9, "CCSD(T)": -108.4, "ωB97M-V in C-PCM": -107.6}, "energy_without_thermal_terms_by_ωB97M-V_kJ_per_mol": -192.1, "centre": "Si2", "centre's_charge": 1.78, "centre's_neighbours": [{"atoms": "Si2–N7", "group": "NH₃, which leaves", "length_ang": 1.963, "bond_order": 0.46, "charge": -0.77, "hydrogen_bonds_accepted": 0}, {"atoms": "Si2–N1", "group": "NH₃", "length_ang": 1.859, "bond_order": 0.55, "charge": -0.79, "hydrogen_bonds_accepted": 0, "angle_from_the_leaving_atom": 89}, {"atoms": "Si2–N3", "group": "NH(Si)", "length_ang": 1.717, "bond_order": 0.82, "charge": -1.17, "hydrogen_bonds_accepted": 0, "angle_from_the_leaving_atom": 91}, {"atoms": "Si2–N5", "group": "NH(Si)", "length_ang": 1.738, "bond_order": 0.77, "charge": -1.16, "hydrogen_bonds_accepted": 1, "angle_from_the_leaving_atom": 90}, {"atoms": "Si2–F8", "group": "F", "length_ang": 1.717, "bond_order": 0.47, "charge": -0.62, "hydrogen_bonds_accepted": 0, "angle_from_the_leaving_atom": 176}]}, {"point": "held point 1", "what": "No clearly lower saddle was found for this part, in which Si2–N7 breaks. So B3LYP-D4 held that bond at a series of lengths, and relaxed each structure from its neighbour, starting from an arrangement that the learned potential had searched for. This is that scan's highest point.", "scan's_lengths_ang": [1.97, 2.01, 2.16, 2.32, 2.49, 2.66, 2.82, 2.98, 3.14, 3.3, 3.46], "scan's_B3LYP-D4_energies_above_a_minimum_with_the_bond_whole_kJ_per_mol": [18.5, 18.7, 25.0, 35.0, 43.0, 47.1, 49.5, 49.6, 50.0, 51.0, 52.4], "free_energy_at_25_C_kJ_per_mol": {"ωB97M-V": -68.7, "PBE0-D3(BJ)": -59.4, "r²SCAN-D4": -61.6, "LC-ωPBE-D3(BJ)": -60.8, "CCSD(T)": -71.8, "ωB97M-V in C-PCM": -80.1}, "energy_without_thermal_terms_by_ωB97M-V_kJ_per_mol": -134.9, "centre": "Si2", "centre's_charge": 1.88, "centre's_neighbours": [{"atoms": "Si2–N7", "group": "NH₃, which leaves", "length_ang": 3.457, "bond_order": 0, "charge": -0.86, "hydrogen_bonds_accepted": 0}, {"atoms": "Si2–N1", "group": "NH₃", "length_ang": 1.831, "bond_order": 0.56, "charge": -0.8, "hydrogen_bonds_accepted": 0, "angle_from_the_leaving_atom": 168}, {"atoms": "Si2–N3", "group": "NH(Si)", "length_ang": 1.683, "bond_order": 0.86, "charge": -1.19, "hydrogen_bonds_accepted": 0, "angle_from_the_leaving_atom": 80}, {"atoms": "Si2–N5", "group": "NH(Si)", "length_ang": 1.675, "bond_order": 0.86, "charge": -1.2, "hydrogen_bonds_accepted": 0, "angle_from_the_leaving_atom": 79}, {"atoms": "Si2–F8", "group": "F", "length_ang": 1.608, "bond_order": 0.64, "charge": -0.57, "hydrogen_bonds_accepted": 0, "angle_from_the_leaving_atom": 69}], "other_imaginary_modes_counted_as_real_per_cm": ["3i"]}, {"point": "the products' complex", "molecules": "Si₃H₁₂N₃OF + NH₄⁺ + 3 H₂O", "free_energy_at_25_C_kJ_per_mol": {"ωB97M-V": -155.6, "PBE0-D3(BJ)": -141.6, "r²SCAN-D4": -151.9, "LC-ωPBE-D3(BJ)": -150.3, "CCSD(T)": -161.3, "ωB97M-V in C-PCM": -159.9}, "energy_without_thermal_terms_by_ωB97M-V_kJ_per_mol": -237.0, "centre": "Si2", "centre's_charge": 1.79, "centre's_neighbours": [{"atoms": "Si2–N7", "group": "NH₄, which leaves", "length_ang": 3.805, "bond_order": 0, "charge": -0.6, "hydrogen_bonds_accepted": 0}, {"atoms": "Si2–N1", "group": "NH₃", "length_ang": 1.995, "bond_order": 0.43, "charge": -0.77, "hydrogen_bonds_accepted": 0}, {"atoms": "Si2–N3", "group": "NH(Si)", "length_ang": 1.732, "bond_order": 0.76, "charge": -1.18, "hydrogen_bonds_accepted": 0}, {"atoms": "Si2–N5", "group": "NH(Si)", "length_ang": 1.73, "bond_order": 0.77, "charge": -1.18, "hydrogen_bonds_accepted": 0}, {"atoms": "Si2–F8", "group": "F", "length_ang": 1.744, "bond_order": 0.44, "charge": -0.6, "hydrogen_bonds_accepted": 1}, {"atoms": "Si2–O9", "group": "OH", "length_ang": 1.683, "bond_order": 0.67, "charge": -0.87, "hydrogen_bonds_accepted": 2}], "imaginary_modes_counted_as_real_per_cm": ["80i"]}], "barrier": {"at_25_C_kJ_per_mol": {"ωB97M-V": 34.4, "PBE0-D3(BJ)": 38.9, "r²SCAN-D4": 38.0, "LC-ωPBE-D3(BJ)": 41.1, "CCSD(T)": 36.6, "ωB97M-V in C-PCM": 27.5}, "range_over_the_methods_kJ_per_mol": 13.6, "that_range_as_percent_of_ωB97M-V's_barrier": 40, "by_ωB97M-V_it_runs": "from intermediate 2 to held point 1", "its_parts_by_ωB97M-V_kJ_per_mol": {"energy_in_a_vacuum": 10.8, "the_continuum": 46.3, "zero_point_energy": -15.2, "thermal_enthalpy": 4.1, "minus_T_times_entropy": -11.6}, "the_same_rise_by_the_structures'_B3LYP-D4_kJ_per_mol": 29.7}, "rates": [{"celsius": 25, "barrier_by_ωB97M-V_kJ_per_mol": 34.4, "log10_of_the_rate_per_second_with_1_mol_per_L_of_etchant_with_its_parts_together": {"ωB97M-V": 6.8, "PBE0-D3(BJ)": 6.0, "r²SCAN-D4": 6.1, "LC-ωPBE-D3(BJ)": 5.6, "CCSD(T)": 6.4, "ωB97M-V in C-PCM": 8.0}}, {"celsius": 80, "barrier_by_ωB97M-V_kJ_per_mol": 32.8, "log10_of_the_rate_per_second_with_1_mol_per_L_of_etchant_with_its_parts_together": {"ωB97M-V": 8.0, "PBE0-D3(BJ)": 7.4, "r²SCAN-D4": 7.5, "LC-ωPBE-D3(BJ)": 7.0, "CCSD(T)": 7.7, "ωB97M-V in C-PCM": 9.0}}], "another_path": {"mechanism": "associative: the centre takes a new group, and the bond breaks afterwards", "points": ["the reactants' complex", {"point": "saddle 3", "what": "Between the two ends of its descents, Si2–O11 forms.", "unstable_mode_per_cm": "83i", "that_mode_mostly_changes": ["Si2–O11"], "free_energy_at_25_C_kJ_per_mol": {"ωB97M-V": -14.2, "PBE0-D3(BJ)": -10.3, "r²SCAN-D4": -8.5, "LC-ωPBE-D3(BJ)": -16.8, "CCSD(T)": -9.9, "ωB97M-V in C-PCM": -20.7}, "energy_without_thermal_terms_by_ωB97M-V_kJ_per_mol": -91.9, "centre": "Si2", "centre's_charge": 1.76, "centre's_neighbours": [{"atoms": "Si2–N7", "group": "NH₃, which leaves", "length_ang": 1.812, "bond_order": 0.63, "charge": -0.8, "hydrogen_bonds_accepted": 0}, {"atoms": "Si2–N1", "group": "NH₃", "length_ang": 1.858, "bond_order": 0.56, "charge": -0.79, "hydrogen_bonds_accepted": 0, "angle_from_the_leaving_atom": 93}, {"atoms": "Si2–N3", "group": "NH(Si)", "length_ang": 1.689, "bond_order": 0.85, "charge": -1.18, "hydrogen_bonds_accepted": 0, "angle_from_the_leaving_atom": 109}, {"atoms": "Si2–N5", "group": "NH(Si)", "length_ang": 1.687, "bond_order": 0.89, "charge": -1.16, "hydrogen_bonds_accepted": 0, "angle_from_the_leaving_atom": 123}, {"atoms": "Si2–O11", "group": "OH₂", "length_ang": 2.479, "bond_order": 0.14, "charge": -0.75, "hydrogen_bonds_accepted": 0, "angle_from_the_leaving_atom": 77}]}, {"point": "intermediate 3", "what": "an adduct", "molecules": "Si₃H₁₆N₄O²⁺ + F⁻ + 3 H₂O", "free_energy_at_25_C_kJ_per_mol": {"ωB97M-V": -35.2, "PBE0-D3(BJ)": -40.4, "r²SCAN-D4": -46.3, "LC-ωPBE-D3(BJ)": -44.2, "CCSD(T)": -31.1, "ωB97M-V in C-PCM": -35.3}, "energy_without_thermal_terms_by_ωB97M-V_kJ_per_mol": -118.2, "centre": "Si2", "centre's_charge": 1.74, "centre's_neighbours": [{"atoms": "Si2–N7", "group": "NH₃, which leaves", "length_ang": 1.994, "bond_order": 0.44, "charge": -0.76, "hydrogen_bonds_accepted": 0}, {"atoms": "Si2–N1", "group": "NH₃", "length_ang": 1.941, "bond_order": 0.49, "charge": -0.78, "hydrogen_bonds_accepted": 0, "angle_from_the_leaving_atom": 173}, {"atoms": "Si2–N3", "group": "NH(Si)", "length_ang": 1.72, "bond_order": 0.81, "charge": -1.18, "hydrogen_bonds_accepted": 0, "angle_from_the_leaving_atom": 91}, {"atoms": "Si2–N5", "group": "NH(Si)", "length_ang": 1.72, "bond_order": 0.8, "charge": -1.18, "hydrogen_bonds_accepted": 0, "angle_from_the_leaving_atom": 92}, {"atoms": "Si2–O9", "group": "OH₂", "length_ang": 1.739, "bond_order": 0.57, "charge": -0.76, "hydrogen_bonds_accepted": 0, "angle_from_the_leaving_atom": 84}]}, {"point": "saddle 4", "what": "Between the two ends of its descents, H27 moves from O12 to F8, H28 moves from O11 to O12 and H31 moves from O9 to O11.", "unstable_mode_per_cm": "160i", "that_mode_mostly_changes": ["O11–H31", "O9–H31"], "free_energy_at_25_C_kJ_per_mol": {"ωB97M-V": -36.0, "PBE0-D3(BJ)": -41.7, "r²SCAN-D4": -47.8, "LC-ωPBE-D3(BJ)": -45.3, "CCSD(T)": -31.7, "ωB97M-V in C-PCM": -35.9}, "energy_without_thermal_terms_by_ωB97M-V_kJ_per_mol": -118.1, "note": "By ωB97M-V, with the thermal terms, it lies under a neighbouring minimum, and so is no barrier from that side.", "centre": "Si2", "centre's_charge": 1.74, "centre's_neighbours": [{"atoms": "Si2–N7", "group": "NH₃, which leaves", "length_ang": 1.995, "bond_order": 0.44, "charge": -0.76, "hydrogen_bonds_accepted": 0}, {"atoms": "Si2–N1", "group": "NH₃", "length_ang": 1.942, "bond_order": 0.49, "charge": -0.78, "hydrogen_bonds_accepted": 0, "angle_from_the_leaving_atom": 174}, {"atoms": "Si2–N3", "group": "NH(Si)", "length_ang": 1.721, "bond_order": 0.81, "charge": -1.18, "hydrogen_bonds_accepted": 0, "angle_from_the_leaving_atom": 91}, {"atoms": "Si2–N5", "group": "NH(Si)", "length_ang": 1.722, "bond_order": 0.8, "charge": -1.18, "hydrogen_bonds_accepted": 0, "angle_from_the_leaving_atom": 91}, {"atoms": "Si2–O9", "group": "OH₂", "length_ang": 1.733, "bond_order": 0.58, "charge": -0.77, "hydrogen_bonds_accepted": 0, "angle_from_the_leaving_atom": 84}], "other_changing_bonds": [{"atoms": "O9–H31", "length_ang": 1.114, "bond_order": 0.51}, {"atoms": "O11–H31", "length_ang": 1.327, "bond_order": 0.32}, {"atoms": "O12–H28", "length_ang": 1.611, "bond_order": 0.16}], "other_imaginary_modes_counted_as_real_per_cm": ["26i"]}, {"point": "intermediate 4", "what": "an adduct", "molecules": "Si₃H₁₅N₄O⁺ + HF + 3 H₂O", "free_energy_at_25_C_kJ_per_mol": {"ωB97M-V": -76.8, "PBE0-D3(BJ)": -75.5, "r²SCAN-D4": -78.4, "LC-ωPBE-D3(BJ)": -80.7, "CCSD(T)": -78.2, "ωB97M-V in C-PCM": -78.0}, "energy_without_thermal_terms_by_ωB97M-V_kJ_per_mol": -158.4, "centre": "Si2", "centre's_charge": 1.73, "centre's_neighbours": [{"atoms": "Si2–N7", "group": "NH₃, which leaves", "length_ang": 1.989, "bond_order": 0.43, "charge": -0.76, "hydrogen_bonds_accepted": 0}, {"atoms": "Si2–N1", "group": "NH₃", "length_ang": 1.984, "bond_order": 0.45, "charge": -0.76, "hydrogen_bonds_accepted": 0, "angle_from_the_leaving_atom": 176}, {"atoms": "Si2–N3", "group": "NH(Si)", "length_ang": 1.733, "bond_order": 0.78, "charge": -1.18, "hydrogen_bonds_accepted": 0, "angle_from_the_leaving_atom": 90}, {"atoms": "Si2–N5", "group": "NH(Si)", "length_ang": 1.733, "bond_order": 0.77, "charge": -1.18, "hydrogen_bonds_accepted": 0, "angle_from_the_leaving_atom": 92}, {"atoms": "Si2–O9", "group": "OH", "length_ang": 1.672, "bond_order": 0.7, "charge": -0.9, "hydrogen_bonds_accepted": 1, "angle_from_the_leaving_atom": 85}]}, {"point": "saddle 5", "what": "Between the two ends of its descents, H15 moves from O11 to N3 and H31 moves from F8 to O11.", "unstable_mode_per_cm": "1010i", "that_mode_mostly_changes": ["N3–H15", "O11–H15"], "free_energy_at_25_C_kJ_per_mol": {"ωB97M-V": -45.9, "PBE0-D3(BJ)": -51.6, "r²SCAN-D4": -55.8, "LC-ωPBE-D3(BJ)": -55.8, "CCSD(T)": -44.0, "ωB97M-V in C-PCM": -42.8}, "energy_without_thermal_terms_by_ωB97M-V_kJ_per_mol": -119.8, "centre": "Si2", "centre's_charge": 1.74, "centre's_neighbours": [{"atoms": "Si2–N7", "group": "NH₃, which leaves", "length_ang": 2.007, "bond_order": 0.43, "charge": -0.76, "hydrogen_bonds_accepted": 0}, {"atoms": "Si2–N1", "group": "NH₃", "length_ang": 1.95, "bond_order": 0.47, "charge": -0.76, "hydrogen_bonds_accepted": 0, "angle_from_the_leaving_atom": 176}, {"atoms": "Si2–N3", "group": "NH(Si)", "length_ang": 1.814, "bond_order": 0.61, "charge": -1.07, "hydrogen_bonds_accepted": 1, "angle_from_the_leaving_atom": 89}, {"atoms": "Si2–N5", "group": "NH(Si)", "length_ang": 1.714, "bond_order": 0.83, "charge": -1.18, "hydrogen_bonds_accepted": 0, "angle_from_the_leaving_atom": 92}, {"atoms": "Si2–O9", "group": "OH", "length_ang": 1.649, "bond_order": 0.77, "charge": -0.92, "hydrogen_bonds_accepted": 0, "angle_from_the_leaving_atom": 90}], "other_changing_bonds": [{"atoms": "N3–H15", "length_ang": 1.32, "bond_order": 0.4}, {"atoms": "F8–H31", "length_ang": 1.351, "bond_order": 0.25}, {"atoms": "O11–H15", "length_ang": 1.205, "bond_order": 0.44}, {"atoms": "O11–H31", "length_ang": 1.063, "bond_order": 0.59}], "other_imaginary_modes_counted_as_real_per_cm": ["55i"]}, {"point": "intermediate 5", "what": "an adduct", "molecules": "Si₃H₁₆N₄O²⁺ + F⁻ + 3 H₂O", "free_energy_at_25_C_kJ_per_mol": {"ωB97M-V": -65.4, "PBE0-D3(BJ)": -65.6, "r²SCAN-D4": -67.5, "LC-ωPBE-D3(BJ)": -72.3, "CCSD(T)": -65.6, "ωB97M-V in C-PCM": -68.8}, "energy_without_thermal_terms_by_ωB97M-V_kJ_per_mol": -158.9, "centre": "Si2", "centre's_charge": 1.75, "centre's_neighbours": [{"atoms": "Si2–N7", "group": "NH₃, which leaves", "length_ang": 1.961, "bond_order": 0.46, "charge": -0.77, "hydrogen_bonds_accepted": 0}, {"atoms": "Si2–N1", "group": "NH₃", "length_ang": 1.968, "bond_order": 0.47, "charge": -0.77, "hydrogen_bonds_accepted": 0, "angle_from_the_leaving_atom": 176}, {"atoms": "Si2–N3", "group": "NH₂(Si)", "length_ang": 1.85, "bond_order": 0.55, "charge": -0.97, "hydrogen_bonds_accepted": 0, "angle_from_the_leaving_atom": 89}, {"atoms": "Si2–N5", "group": "NH(Si)", "length_ang": 1.713, "bond_order": 0.83, "charge": -1.17, "hydrogen_bonds_accepted": 0, "angle_from_the_leaving_atom": 92}, {"atoms": "Si2–O9", "group": "OH", "length_ang": 1.637, "bond_order": 0.79, "charge": -0.92, "hydrogen_bonds_accepted": 0, "angle_from_the_leaving_atom": 87}]}, {"point": "saddle 6", "what": "Between the two ends of its descents, Si2–F8 forms.", "unstable_mode_per_cm": "103i", "that_mode_mostly_changes": ["Si2–F8"], "free_energy_at_25_C_kJ_per_mol": {"ωB97M-V": -46.6, "PBE0-D3(BJ)": -39.4, "r²SCAN-D4": -42.9, "LC-ωPBE-D3(BJ)": -50.0, "CCSD(T)": -45.1, "ωB97M-V in C-PCM": -51.2}, "energy_without_thermal_terms_by_ωB97M-V_kJ_per_mol": -133.4, "centre": "Si2", "centre's_charge": 1.75, "centre's_neighbours": [{"atoms": "Si2–N7", "group": "NH₃, which leaves", "length_ang": 1.939, "bond_order": 0.51, "charge": -0.77, "hydrogen_bonds_accepted": 0}, {"atoms": "Si2–N1", "group": "NH₃", "length_ang": 1.912, "bond_order": 0.51, "charge": -0.76, "hydrogen_bonds_accepted": 0, "angle_from_the_leaving_atom": 85}, {"atoms": "Si2–N3", "group": "NH₂(Si)", "length_ang": 1.901, "bond_order": 0.52, "charge": -0.94, "hydrogen_bonds_accepted": 0, "angle_from_the_leaving_atom": 86}, {"atoms": "Si2–N5", "group": "NH(Si)", "length_ang": 1.71, "bond_order": 0.81, "charge": -1.18, "hydrogen_bonds_accepted": 0, "angle_from_the_leaving_atom": 95}, {"atoms": "Si2–F8", "group": "F", "length_ang": 2.7, "bond_order": 0.08, "charge": -0.7, "hydrogen_bonds_accepted": 2, "angle_from_the_leaving_atom": 83}, {"atoms": "Si2–O9", "group": "OH", "length_ang": 1.682, "bond_order": 0.68, "charge": -0.91, "hydrogen_bonds_accepted": 0, "angle_from_the_leaving_atom": 168}]}, {"point": "intermediate 6", "what": "an adduct", "molecules": "Si₃H₁₆N₄OF⁺ + 3 H₂O", "free_energy_at_25_C_kJ_per_mol": {"ωB97M-V": -128.4, "PBE0-D3(BJ)": -118.7, "r²SCAN-D4": -122.6, "LC-ωPBE-D3(BJ)": -130.2, "CCSD(T)": -131.1, "ωB97M-V in C-PCM": -137.1}, "energy_without_thermal_terms_by_ωB97M-V_kJ_per_mol": -220.9, "centre": "Si2", "centre's_charge": 1.77, "centre's_neighbours": [{"atoms": "Si2–N7", "group": "NH₃, which leaves", "length_ang": 1.976, "bond_order": 0.44, "charge": -0.75, "hydrogen_bonds_accepted": 0}, {"atoms": "Si2–N1", "group": "NH₃", "length_ang": 1.965, "bond_order": 0.47, "charge": -0.75, "hydrogen_bonds_accepted": 0, "angle_from_the_leaving_atom": 87}, {"atoms": "Si2–N3", "group": "NH₂(Si)", "length_ang": 1.975, "bond_order": 0.44, "charge": -0.93, "hydrogen_bonds_accepted": 0, "angle_from_the_leaving_atom": 173}, {"atoms": "Si2–N5", "group": "NH(Si)", "length_ang": 1.783, "bond_order": 0.66, "charge": -1.18, "hydrogen_bonds_accepted": 0, "angle_from_the_leaving_atom": 92}, {"atoms": "Si2–F8", "group": "F", "length_ang": 1.711, "bond_order": 0.49, "charge": -0.63, "hydrogen_bonds_accepted": 0, "angle_from_the_leaving_atom": 88}, {"atoms": "Si2–O9", "group": "OH", "length_ang": 1.727, "bond_order": 0.6, "charge": -0.89, "hydrogen_bonds_accepted": 1, "angle_from_the_leaving_atom": 91}]}, {"point": "saddle 7", "what": "Between the two ends of its descents, Si2–N7 breaks.", "unstable_mode_per_cm": "108i", "that_mode_mostly_changes": ["Si2–N7"], "free_energy_at_25_C_kJ_per_mol": {"ωB97M-V": -88.4, "PBE0-D3(BJ)": -70.5, "r²SCAN-D4": -78.1, "LC-ωPBE-D3(BJ)": -81.9, "CCSD(T)": -88.1, "ωB97M-V in C-PCM": -92.6}, "energy_without_thermal_terms_by_ωB97M-V_kJ_per_mol": -171.0, "centre": "Si2", "centre's_charge": 1.8, "centre's_neighbours": [{"atoms": "Si2–N7", "group": "NH₃, which leaves", "length_ang": 2.777, "bond_order": 0.11, "charge": -0.84, "hydrogen_bonds_accepted": 0}, {"atoms": "Si2–N1", "group": "NH₃", "length_ang": 1.923, "bond_order": 0.49, "charge": -0.76, "hydrogen_bonds_accepted": 0, "angle_from_the_leaving_atom": 83}, {"atoms": "Si2–N3", "group": "NH₂(Si)", "length_ang": 1.906, "bond_order": 0.51, "charge": -0.93, "hydrogen_bonds_accepted": 0, "angle_from_the_leaving_atom": 73}, {"atoms": "Si2–N5", "group": "NH(Si)", "length_ang": 1.734, "bond_order": 0.74, "charge": -1.2, "hydrogen_bonds_accepted": 0, "angle_from_the_leaving_atom": 174}, {"atoms": "Si2–F8", "group": "F", "length_ang": 1.699, "bond_order": 0.5, "charge": -0.6, "hydrogen_bonds_accepted": 0, "angle_from_the_leaving_atom": 86}, {"atoms": "Si2–O9", "group": "OH", "length_ang": 1.683, "bond_order": 0.71, "charge": -0.91, "hydrogen_bonds_accepted": 0, "angle_from_the_leaving_atom": 74}]}, "the products' complex"], "barrier_at_25_C_kJ_per_mol": {"ωB97M-V": 39.9, "PBE0-D3(BJ)": 48.2, "r²SCAN-D4": 44.5, "LC-ωPBE-D3(BJ)": 48.2, "CCSD(T)": 43.0, "ωB97M-V in C-PCM": 44.5}}, "a_third_path": {"mechanism": "associative: the centre takes a new group, and the bond breaks afterwards", "points": ["the reactants' complex", {"point": "saddle 8", "what": "Between the two ends of its descents, Si2–F8 forms.", "unstable_mode_per_cm": "82i", "that_mode_mostly_changes": ["Si2–F8"], "free_energy_at_25_C_kJ_per_mol": {"ωB97M-V": -14.2, "PBE0-D3(BJ)": -10.3, "r²SCAN-D4": -11.9, "LC-ωPBE-D3(BJ)": -13.8, "CCSD(T)": -12.4, "ωB97M-V in C-PCM": -13.0}, "energy_without_thermal_terms_by_ωB97M-V_kJ_per_mol": -96.7, "centre": "Si2", "centre's_charge": 1.79, "centre's_neighbours": [{"atoms": "Si2–N7", "group": "NH₃, which leaves", "length_ang": 1.826, "bond_order": 0.58, "charge": -0.79, "hydrogen_bonds_accepted": 0}, {"atoms": "Si2–N1", "group": "NH₃", "length_ang": 1.811, "bond_order": 0.62, "charge": -0.8, "hydrogen_bonds_accepted": 0, "angle_from_the_leaving_atom": 106}, {"atoms": "Si2–N3", "group": "NH(Si)", "length_ang": 1.704, "bond_order": 0.83, "charge": -1.19, "hydrogen_bonds_accepted": 0, "angle_from_the_leaving_atom": 105}, {"atoms": "Si2–N5", "group": "NH(Si)", "length_ang": 1.68, "bond_order": 0.91, "charge": -1.16, "hydrogen_bonds_accepted": 0, "angle_from_the_leaving_atom": 113}, {"atoms": "Si2–F8", "group": "F", "length_ang": 2.51, "bond_order": 0.1, "charge": -0.68, "hydrogen_bonds_accepted": 2, "angle_from_the_leaving_atom": 72}]}, "intermediate 2", "held point 1", "the products' complex"], "barrier_at_25_C_kJ_per_mol": {"ωB97M-V": 34.4, "PBE0-D3(BJ)": 38.9, "r²SCAN-D4": 38.0, "LC-ωPBE-D3(BJ)": 41.1, "CCSD(T)": 36.6, "ωB97M-V in C-PCM": 27.5}}, "net_reaction": {"about": "That bond's reaction with the neutral reagent, between separate molecules in the continuum with no explicit water, each at 1 mol/L but for water, which is pure. Against eight measured equilibria, ωB97M-V's net reactions are 28 kJ/mol (109%) too favourable for the four in which HF replaces a borate's OH, and 6 (47%) off on average for the rest. Against the NBS tables (Wagman et al., J. Phys. Chem. Ref. Data 11, Suppl. 2, 1982), ωB97M-V in SMD hydrates a lone HF 14 kJ/mol (43%) too weakly, and a water 4 kJ/mol (16%) too strongly, which by itself makes the side with HF too high.", "smiles": "F + N[Si](N)(N[SiH3])N[SiH3] >> N + N[Si](F)(N[SiH3])N[SiH3]", "free_energy_at_25_C_kJ_per_mol": {"ωB97M-V": -92.9, "PBE0-D3(BJ)": -88.8, "r²SCAN-D4": -96.0, "LC-ωPBE-D3(BJ)": -90.0, "CCSD(T)": -91.0, "ωB97M-V in C-PCM": -95.4}, "energy_without_thermal_terms_by_ωB97M-V_kJ_per_mol": -88.1}, "other_saddles_or_held_points": {"about": "These are the structures' own B3LYP-D4 energies, with no thermal terms, above the reactants' complex. None is on the paths above.", "list": [{"between": ["an adduct", "an adduct"], "is_a_saddle": true, "energy_kJ_per_mol": -2.3, "changing_bonds_ang": ["O–H 1.29", "O–H 1.14"]}, {"between": ["intermediate 2", "an adduct"], "is_a_saddle": true, "energy_kJ_per_mol": -2.1, "changing_bonds_ang": ["Si–O 2.86"]}, {"between": ["intermediate 4", "an adduct"], "is_a_saddle": true, "energy_kJ_per_mol": 24.6, "changing_bonds_ang": ["Si–F 2.47", "F–H 1.15", "O–H 1.20"]}]}, "starts_in_the_search": 8727, "doubts": ["Some of these results are doubtful; see the notes after them."], "series": ["Si–NH₂, with NH₂ or NHSiH₃ on the centre, in which what changes is the number of NHSiH₃ groups on the centre", "Si(NHSiH₃)₂(NH₂)–NH₂ with each etchant"], "structures_ang": {"the separate cluster": ["N -2.078 -1.458 -0.126", "Si -0.740 -0.382 -0.084", "N -0.831 1.268 -0.572", "N 0.408 -1.050 -1.188", "Si 1.712 -0.251 -1.990", "N -0.308 -0.267 1.584", "Si 0.581 0.983 2.375", "H -2.837 -1.350 0.543", "H -2.434 -1.792 -1.020", "H -0.946 1.498 -1.558", "H -1.343 1.936 0.000", "H 0.391 -2.064 -1.290", "H 2.580 0.507 -1.050", "H 2.537 -1.284 -2.667", "H 1.243 0.717 -3.017", "H -0.499 -1.092 2.153", "H 1.868 1.288 1.695", "H -0.177 2.261 2.452", "H 0.874 0.532 3.760"], "the reactants' complex": ["N -0.370 0.474 -1.309", "Si 0.382 0.730 0.307", "N -0.589 1.831 1.125", "Si -0.274 2.804 2.543", "N 2.017 1.115 0.241", "Si 2.827 2.660 0.126", "N 0.295 -0.947 0.985", "F 0.454 -1.673 -2.514", "O -2.191 -2.115 0.419", "O -1.500 -3.273 -1.901", "O 1.960 -2.519 -0.588", "O -3.107 0.200 -0.704", "H -0.014 -0.405 -1.829", "H -1.416 0.384 -1.231", "H -1.552 1.891 0.781", "H 1.133 2.559 2.933", "H -0.475 4.240 2.240", "H -1.182 2.416 3.649", "H 2.647 0.308 0.188", "H 1.779 3.704 0.171", "H 3.769 2.834 1.257", "H 3.584 2.755 -1.145", "H 0.977 -1.594 0.496", "H -0.655 -1.391 0.879", "H -2.634 -2.722 1.030", "H -0.730 -2.698 -2.175", "H 0.526 -0.968 1.987", "H -1.970 -2.645 -0.397", "H -1.144 -4.172 -1.850", "H -0.194 1.274 -1.931", "H 2.861 -2.173 -0.679", "H 1.477 -2.236 -1.415", "H -3.726 0.023 -1.428", "H -2.966 -0.671 -0.261"], "saddle 1": ["N 1.617 1.612 -0.201", "Si 0.282 1.079 0.744", "N -1.085 2.014 1.158", "Si -2.481 2.515 0.250", "N -0.014 -0.594 0.652", "Si -1.348 -1.470 1.318", "N 1.175 1.208 2.413", "F -0.723 1.246 -1.385", "O -1.805 -0.590 -2.362", "O 1.940 -2.716 -0.879", "O 3.466 -0.493 -0.612", "O -0.491 -2.799 -2.062", "H 2.226 2.316 0.220", "H 1.398 1.890 -1.156", "H -1.086 2.383 2.109", "H -3.242 1.382 -0.326", "H -2.192 3.504 -0.816", "H -3.358 3.185 1.248", "H 0.630 -1.149 0.084", "H -2.588 -1.375 0.504", "H -1.664 -0.947 2.671", "H -0.963 -2.899 1.415", "H 2.036 0.648 2.416", "H 0.600 0.851 3.186", "H -1.243 0.337 -1.842", "H -1.271 -1.449 -2.243", "H 1.448 2.165 2.674", "H -2.653 -0.728 -1.908", "H 2.527 -1.920 -0.794", "H 2.013 -3.187 -0.036", "H 3.972 -0.271 -1.408", "H 2.828 0.260 -0.489", "H 0.406 -2.739 -1.643", "H -0.357 -3.266 -2.901"], "intermediate 1": ["N 1.136 1.353 -0.603", "Si 0.081 0.909 0.726", "N -0.838 2.092 1.591", "Si -2.376 2.747 1.149", "N -0.004 -0.796 1.211", "Si -1.549 -1.631 1.292", "N 1.632 1.167 1.954", "F -1.255 0.632 -0.366", "O -1.268 -0.559 -2.829", "O 1.478 -2.315 -0.481", "O 3.065 -0.497 -1.250", "O -0.034 -2.924 -2.435", "H 1.775 2.128 -0.423", "H 0.650 1.549 -1.478", "H -0.422 2.521 2.416", "H -3.483 1.759 1.203", "H -2.380 3.343 -0.213", "H -2.680 3.828 2.124", "H 0.565 -1.031 2.027", "H -1.347 -2.798 2.187", "H -1.956 -2.123 -0.043", "H -2.634 -0.790 1.850", "H 1.993 2.127 1.930", "H 2.422 0.558 1.714", "H -1.298 -0.123 -1.951", "H -0.518 -2.077 -2.639", "H 1.404 0.973 2.935", "H -2.195 -0.637 -3.104", "H 2.191 -1.658 -0.846", "H 0.898 -1.742 0.143", "H 3.216 -0.475 -2.207", "H 2.378 0.219 -1.063", "H 0.883 -2.589 -1.284", "H 0.471 -3.138 -3.235"], "saddle 2": ["N 1.134 1.344 -0.585", "Si 0.069 0.908 0.765", "N -0.818 2.138 1.594", "Si -2.355 2.796 1.151", "N -0.033 -0.777 1.261", "Si -1.550 -1.652 1.264", "N 1.631 1.160 1.977", "F -1.262 0.644 -0.334", "O -1.149 -0.557 -2.804", "O 1.586 -2.350 -0.472", "O 2.858 -0.483 -1.317", "O -0.047 -3.024 -2.433", "H 1.755 2.133 -0.395", "H 0.621 1.572 -1.438", "H -0.391 2.580 2.406", "H -3.467 1.816 1.235", "H -2.366 3.363 -0.223", "H -2.642 3.898 2.106", "H 0.536 -1.029 2.071", "H -1.355 -2.827 2.151", "H -1.899 -2.139 -0.090", "H -2.685 -0.854 1.787", "H 2.009 2.113 1.943", "H 2.410 0.535 1.742", "H -1.240 -0.128 -1.928", "H -0.477 -2.151 -2.624", "H 1.402 0.979 2.961", "H -2.045 -0.570 -3.172", "H 2.286 -1.454 -0.949", "H 0.993 -1.842 0.151", "H 2.911 -0.496 -2.287", "H 2.172 0.279 -1.052", "H 0.985 -2.663 -1.217", "H 0.424 -3.262 -3.247"], "intermediate 2": ["N 0.321 -1.052 -1.106", "Si -0.631 0.460 -0.591", "N -1.248 1.424 -1.870", "Si -2.781 1.237 -2.664", "N -0.807 0.718 1.119", "Si -2.292 0.420 1.995", "N 1.049 1.477 -0.584", "F -2.030 -0.533 -0.606", "O 3.208 -1.049 -1.303", "O 3.083 0.190 1.142", "O 1.056 -1.115 2.446", "O 0.093 -3.145 0.845", "H 1.350 -0.967 -1.237", "H -0.055 -1.398 -1.997", "H -0.688 2.203 -2.212", "H -3.933 1.386 -1.741", "H -2.913 -0.071 -3.354", "H -2.860 2.313 -3.686", "H -0.251 1.472 1.525", "H -3.484 1.035 1.362", "H -2.533 -1.032 2.164", "H -2.107 1.029 3.337", "H 3.324 -0.611 -0.428", "H 0.885 2.457 -0.331", "H 0.178 -1.833 -0.426", "H 3.597 -0.435 -1.944", "H 1.503 1.496 -1.504", "H 0.388 -0.493 2.074", "H 1.760 1.119 0.079", "H 3.787 0.557 1.698", "H 2.479 -0.305 1.745", "H 0.953 -1.067 3.409", "H 0.424 -2.551 1.558", "H -0.826 -3.336 1.086"], "held point 1": ["N 0.372 -1.829 -1.912", "Si 0.585 -1.510 -0.122", "N 1.727 -0.276 -0.056", "Si 1.953 0.999 1.117", "N -0.920 -1.209 0.547", "Si -1.756 -1.908 1.902", "N 1.333 -1.526 3.253", "F 1.118 -2.953 0.348", "O -0.893 3.387 -0.322", "O -0.872 0.461 -2.886", "O 0.792 2.615 -2.356", "O -2.294 1.091 -0.678", "H 1.261 -1.983 -2.408", "H -0.211 -2.657 -2.096", "H 2.461 -0.315 -0.770", "H 0.666 1.272 1.787", "H 2.405 2.206 0.382", "H 2.989 0.673 2.126", "H -1.408 -0.391 0.144", "H -1.183 -3.238 2.201", "H -1.692 -1.054 3.114", "H -3.188 -2.057 1.535", "H -0.214 3.191 -1.015", "H 1.108 -0.807 3.943", "H -0.100 -1.010 -2.382", "H -0.402 3.440 0.512", "H 2.352 -1.606 3.240", "H 0.808 3.240 -3.096", "H 0.980 -2.408 3.628", "H -1.376 0.423 -3.713", "H -1.527 0.675 -2.171", "H 0.243 1.858 -2.669", "H -3.250 1.248 -0.665", "H -1.865 1.961 -0.463"], "the products' complex": ["N 1.190 -2.529 -0.078", "Si 0.392 -0.765 -0.560", "N 1.932 -0.217 -1.132", "Si 2.292 1.346 -1.775", "N -0.783 -1.565 -1.547", "Si -1.998 -0.813 -2.520", "N 0.290 2.189 1.836", "F -0.304 0.778 -0.980", "O 0.015 -0.478 1.055", "O 0.692 -2.231 3.012", "O -1.962 2.627 0.138", "O -2.645 0.257 1.646", "H 0.511 -3.164 0.353", "H 1.563 -3.015 -0.900", "H 2.728 -0.850 -1.089", "H 2.039 2.450 -0.811", "H 1.545 1.664 -3.020", "H 3.743 1.354 -2.101", "H -0.765 -2.581 -1.607", "H -1.442 0.089 -3.563", "H -2.734 -1.906 -3.210", "H -2.984 -0.027 -1.735", "H 0.211 2.354 2.844", "H 0.267 1.160 1.631", "H 1.167 2.592 1.491", "H -1.742 -0.074 1.451", "H -0.512 2.622 1.337", "H 0.285 -1.121 1.755", "H 1.512 -1.997 3.476", "H 0.013 -2.238 3.705", "H -2.324 3.364 -0.376", "H -1.495 2.052 -0.500", "H 1.965 -2.446 0.588", "H -2.663 1.119 1.190"], "saddle 3": ["N 0.990 -0.967 -1.465", "Si -0.215 -0.438 -0.153", "N -1.615 -1.355 -0.377", "Si -1.938 -2.991 0.117", "N 0.767 -0.705 1.193", "Si 0.400 -0.917 2.887", "N -0.454 1.204 -0.882", "F 1.497 2.686 -0.044", "O -0.368 0.367 -3.655", "O 3.109 0.839 -0.941", "O -1.447 0.769 1.628", "O -0.045 3.046 2.037", "H 0.611 -0.813 -2.414", "H 1.248 -1.958 -1.388", "H -2.404 0.899 1.556", "H -2.896 -3.049 1.249", "H -2.510 -3.762 -1.015", "H -0.646 -3.583 0.532", "H 1.741 -0.921 0.972", "H -0.881 -1.633 3.079", "H 1.499 -1.772 3.408", "H 0.405 0.339 3.670", "H -0.471 1.152 -1.919", "H -1.328 1.646 -0.580", "H 0.618 2.952 1.298", "H -1.198 0.101 -4.080", "H 0.344 1.870 -0.591", "H -2.410 -0.856 -0.784", "H 0.129 0.838 -4.342", "H 2.578 1.611 -0.598", "H 0.469 2.973 2.855", "H -1.045 1.652 1.847", "H 1.873 -0.403 -1.395", "H 3.593 1.180 -1.707"], "intermediate 3": ["N -1.437 0.391 1.475", "Si -0.777 -0.031 -0.301", "N -2.306 0.306 -1.011", "Si -3.023 0.069 -2.578", "N -0.215 -1.569 0.226", "Si 0.565 -2.930 -0.520", "N 0.055 -0.282 -2.095", "F 0.654 0.764 3.229", "O 0.353 1.284 -0.167", "O 0.442 2.827 1.800", "O 2.715 0.575 -0.254", "O 2.655 -0.457 2.171", "H -0.680 0.401 2.199", "H -2.145 -0.284 1.784", "H -3.010 0.630 -0.347", "H -2.498 1.031 -3.583", "H -4.483 0.260 -2.430", "H -2.737 -1.295 -3.092", "H -0.405 -1.765 1.210", "H -0.192 -3.401 -1.709", "H 0.632 -4.009 0.492", "H 1.937 -2.598 -0.985", "H 1.071 -0.429 -2.036", "H -0.305 -1.054 -2.668", "H 3.426 -0.313 2.740", "H 3.339 1.316 -0.314", "H 1.891 0.014 2.624", "H 2.807 0.196 0.675", "H 0.615 2.102 2.486", "H 0.338 1.985 0.623", "H 1.398 1.025 -0.262", "H -0.044 0.567 -2.662", "H -1.888 1.311 1.528", "H 1.250 3.362 1.752"], "saddle 4": ["N -1.432 0.372 1.480", "Si -0.779 -0.053 -0.298", "N -2.314 0.279 -1.001", "Si -3.010 0.134 -2.588", "N -0.212 -1.589 0.235", "Si 0.578 -2.947 -0.505", "N 0.037 -0.323 -2.098", "F 0.663 0.761 3.217", "O 0.350 1.257 -0.183", "O 0.417 2.838 1.790", "O 2.693 0.586 -0.236", "O 2.678 -0.427 2.172", "H -0.669 0.391 2.199", "H -2.134 -0.304 1.799", "H -3.026 0.561 -0.327", "H -2.414 1.106 -3.543", "H -4.461 0.393 -2.458", "H -2.786 -1.221 -3.155", "H -0.400 -1.782 1.219", "H -0.185 -3.446 -1.679", "H 0.675 -4.012 0.518", "H 1.938 -2.598 -0.992", "H 1.052 -0.476 -2.045", "H -0.334 -1.098 -2.659", "H 3.450 -0.252 2.730", "H 3.299 1.340 -0.307", "H 1.904 0.034 2.623", "H 2.799 0.209 0.698", "H 0.605 2.116 2.470", "H 0.319 1.958 0.585", "H 1.430 0.994 -0.259", "H -0.058 0.522 -2.673", "H -1.887 1.291 1.530", "H 1.217 3.384 1.740"], "intermediate 4": ["N 0.756 0.520 -1.599", "Si -0.715 0.449 -0.269", "N -1.742 1.430 -1.262", "Si -1.680 1.977 -2.904", "N -0.717 -1.281 -0.370", "Si -1.704 -2.538 0.295", "N -2.106 0.430 1.153", "F 3.151 -0.754 -0.386", "O 0.250 1.181 0.883", "O 2.845 1.875 0.428", "O 0.844 -0.581 2.898", "O 2.378 -2.128 1.398", "H 1.083 1.471 -1.799", "H 1.584 0.015 -1.246", "H -2.624 1.704 -0.827", "H -2.985 2.603 -3.220", "H -1.426 0.853 -3.845", "H -0.596 2.971 -3.130", "H -0.007 -1.674 -0.988", "H -1.276 -3.817 -0.318", "H -1.574 -2.639 1.773", "H -3.147 -2.312 0.012", "H -3.021 0.059 0.877", "H -1.812 -0.078 1.994", "H 1.792 -1.574 2.000", "H 0.621 0.138 2.258", "H 2.799 -1.373 0.394", "H 1.818 -2.846 1.061", "H 3.278 2.125 1.258", "H 1.169 1.483 0.672", "H 1.322 -0.147 3.622", "H -2.277 1.391 1.470", "H 0.533 0.086 -2.501", "H 3.185 0.982 0.219"], "saddle 5": ["N 0.867 -1.605 -0.503", "Si 0.452 0.248 -0.058", "N -0.354 -0.267 1.483", "Si 0.657 -0.768 2.874", "N -0.546 0.409 -1.442", "Si -1.454 1.693 -2.173", "N 0.151 2.166 0.452", "F -1.382 -3.313 -0.781", "O 2.080 0.483 0.049", "O 3.154 2.870 0.765", "O -2.188 -1.937 1.025", "O -1.297 -2.053 -3.085", "H 1.519 -2.028 0.162", "H 0.059 -2.252 -0.585", "H -1.279 -1.180 1.252", "H 1.515 -1.881 2.418", "H -0.262 -1.212 3.943", "H 1.480 0.372 3.334", "H -0.687 -0.457 -1.981", "H -2.109 1.141 -3.380", "H -0.583 2.834 -2.560", "H -2.489 2.238 -1.255", "H -0.828 2.428 0.617", "H 0.520 2.828 -0.241", "H -2.195 -1.870 -3.398", "H -1.416 -2.581 -2.253", "H 0.647 2.393 1.321", "H 2.464 1.361 0.290", "H 3.991 2.739 1.237", "H 3.387 3.423 0.002", "H -1.884 -2.593 0.246", "H -2.360 -2.475 1.816", "H 1.349 -1.632 -1.407", "H -0.980 0.478 1.816"], "intermediate 5": ["N -0.719 0.228 -2.040", "Si -0.886 0.304 -0.080", "N 0.583 -0.816 0.018", "Si 0.301 -2.608 -0.074", "N -2.433 -0.429 -0.160", "Si -3.661 -0.854 1.004", "N -0.923 0.365 1.879", "F 2.105 0.378 -1.820", "O -0.512 1.898 -0.043", "O 3.710 1.037 0.157", "O 2.019 0.337 2.169", "O 1.285 2.875 -1.791", "H 0.262 0.384 -2.328", "H -1.284 0.957 -2.488", "H 1.257 -0.497 -0.740", "H -0.549 -2.960 1.079", "H 1.630 -3.246 -0.003", "H -0.370 -2.863 -1.363", "H -2.767 -0.612 -1.106", "H -4.189 0.341 1.710", "H -4.752 -1.517 0.255", "H -3.116 -1.774 2.033", "H -1.580 1.074 2.226", "H 0.008 0.650 2.220", "H 0.999 3.141 -2.678", "H 2.721 0.613 1.523", "H -1.140 -0.509 2.371", "H 0.034 2.323 -0.757", "H 4.515 0.500 0.110", "H 3.164 0.764 -0.629", "H 2.467 -0.215 2.828", "H 1.709 1.985 -1.905", "H -1.008 -0.660 -2.465", "H 1.120 -0.595 0.891"], "saddle 6": ["N 0.329 0.931 -2.056", "Si 0.422 0.359 -0.235", "N -0.504 -0.818 0.936", "Si 0.486 -2.142 1.684", "N 1.547 1.316 0.626", "Si 3.272 1.130 0.651", "N -1.065 1.571 0.046", "F -1.445 -1.067 -1.564", "O 1.472 -0.880 -0.673", "O -3.464 0.502 -1.271", "O -1.643 1.028 2.873", "O 0.374 -2.635 -2.495", "H 0.121 1.922 -2.220", "H -0.409 0.375 -2.513", "H -1.221 -1.232 0.312", "H 0.661 -3.223 0.700", "H 1.751 -1.571 2.171", "H -0.328 -2.621 2.825", "H 1.205 2.139 1.120", "H 3.859 1.142 -0.713", "H 3.811 2.289 1.408", "H 3.716 -0.116 1.323", "H -0.851 2.520 -0.279", "H -1.947 1.291 -0.428", "H -0.446 -2.153 -2.201", "H -1.076 1.249 3.629", "H -1.297 1.654 1.049", "H 0.294 -3.529 -2.132", "H -2.778 -0.184 -1.493", "H 1.201 -1.551 -1.341", "H -2.541 0.971 3.236", "H -3.691 0.921 -2.114", "H 1.208 0.723 -2.542", "H -1.018 -0.310 1.681"], "intermediate 6": ["N 1.169 1.348 -0.516", "Si -0.616 0.530 -0.434", "N 0.193 -1.087 -1.228", "Si -0.707 -2.624 -0.955", "N -2.254 -0.173 -0.442", "Si -3.446 0.012 -1.668", "N -1.279 2.267 0.236", "F -0.832 1.126 -2.023", "O -0.173 0.036 1.161", "O 3.666 -0.541 2.314", "O 1.605 1.162 2.846", "O 2.950 -0.975 -0.278", "H 1.365 1.972 0.273", "H 1.926 0.643 -0.498", "H 0.281 -0.928 -2.240", "H -1.833 -2.721 -1.898", "H 0.265 -3.707 -1.253", "H -1.111 -2.719 0.458", "H -2.628 -0.490 0.451", "H -4.669 -0.715 -1.230", "H -3.019 -0.555 -2.973", "H -3.843 1.427 -1.925", "H -1.791 2.773 -0.493", "H -0.583 2.922 0.606", "H 3.263 -0.872 0.658", "H -0.818 -0.501 1.640", "H -1.945 2.101 0.996", "H 0.897 0.762 2.276", "H 1.244 1.162 3.745", "H 3.581 -1.327 2.875", "H 3.749 -1.065 -0.818", "H 2.932 0.062 2.599", "H 1.294 1.901 -1.367", "H 1.167 -1.206 -0.897"], "saddle 7": ["N -1.430 -1.350 0.211", "Si -1.163 0.542 0.425", "N 0.712 0.206 0.365", "Si 1.863 1.465 0.966", "N -1.496 0.941 -1.229", "Si -1.430 2.495 -1.972", "N -0.377 -0.211 2.980", "F -0.776 2.126 0.904", "O -2.566 0.525 1.354", "O 1.610 -0.227 -2.400", "O 1.495 -2.535 1.084", "O 0.567 -2.621 -1.528", "H -2.404 -1.537 -0.050", "H -0.830 -1.808 -0.499", "H 0.943 0.065 -0.640", "H 1.557 1.827 2.359", "H 1.815 2.613 0.045", "H 3.195 0.820 0.896", "H -1.819 0.193 -1.840", "H -0.069 3.093 -1.928", "H -2.355 3.482 -1.353", "H -1.818 2.327 -3.396", "H 0.523 -0.557 3.321", "H -0.575 0.643 3.505", "H 0.969 -1.854 -1.997", "H 2.458 -2.619 1.153", "H -1.079 -0.893 3.276", "H -2.741 1.355 1.819", "H 1.288 -2.730 0.143", "H 2.562 -0.159 -2.573", "H 0.497 -3.334 -2.179", "H 1.184 0.268 -3.118", "H -1.272 -1.849 1.092", "H 0.963 -0.700 0.806"], "saddle 8": ["N -1.186 -0.999 -0.351", "Si -0.544 0.667 -0.043", "N -1.754 1.365 0.934", "Si -2.122 3.032 1.280", "N -0.219 1.693 -1.333", "Si 1.098 1.784 -2.480", "N 0.888 0.449 1.069", "F 1.266 -0.497 -1.334", "O -0.254 -1.880 -2.927", "O 0.299 -1.166 3.332", "O 2.369 -2.626 -0.267", "O 0.042 -2.938 1.166", "H -1.033 -1.308 -1.336", "H -2.197 -1.048 -0.173", "H -2.259 0.709 1.536", "H -2.042 3.814 0.023", "H -1.178 3.636 2.257", "H -3.493 3.089 1.838", "H -0.907 2.440 -1.449", "H 2.435 1.808 -1.850", "H 1.036 0.813 -3.594", "H 0.893 3.127 -3.097", "H 0.671 -0.126 1.918", "H 1.670 0.008 0.568", "H 0.468 -1.351 -2.503", "H -0.522 -1.367 -3.704", "H -0.514 -0.958 3.821", "H 1.214 1.360 1.417", "H 0.988 -1.259 4.008", "H -0.733 -1.755 0.249", "H 2.515 -3.301 -0.947", "H 2.007 -1.838 -0.751", "H 0.177 -2.452 2.007", "H 0.922 -2.926 0.714"]}, "notes_on_the_results": {"doubts": ["The highest point of the climb is held point 1, and no saddle, so the barrier is only a rough one."]}, "run_times": ["search by a learned potential (OrbMol-v2) plus a model of solvation (34 atoms): 1,093 s on 32 vCPUs (AMD EPYC).", "convergence of saddles, with the descents to their ends, by B3LYP-D4 in C-PCM water, in PySCF, 12 runs (34 atoms): 397 to 1,159 s each on 16 vCPUs (AMD EPYC, Intel Xeon).", "relaxation of the lowest candidates by B3LYP-D4 in C-PCM water, in PySCF, 9 runs (34 atoms): 177 to 1,158 s each on 16 vCPUs (AMD EPYC, Intel Xeon).", "vibrations by B3LYP-D4 in C-PCM water, in PySCF, 18 runs (34 atoms): 734 to 1,567 s each on 32 vCPUs (AMD EPYC, Intel Xeon).", "def2-TZVPD single points in PySCF, in four functionals in SMD water, and in ωB97M-V also in C-PCM and a vacuum, 21 runs (34 atoms): 570 to 976 s each on 8 vCPUs (AMD EPYC, Intel Xeon).", "search by a learned potential (OrbMol-v2) plus a model of solvation, 5 runs (15 to 34 atoms): 206 to 1,072 s each on 16 vCPUs (AMD EPYC, Intel Xeon).", "relaxed scan of a bond by B3LYP-D4 in C-PCM water, in PySCF (34 atoms): 2,035 s on 16 vCPUs (AMD EPYC).", "relaxation of the lowest candidates by B3LYP-D4 in C-PCM water, in PySCF, 2 runs (17 to 19 atoms): 163 to 219 s each on 8 vCPUs (AMD EPYC).", "vibrations by B3LYP-D4 in C-PCM water, in PySCF, 2 runs (17 to 19 atoms): 234 to 304 s each on 16 vCPUs (AMD EPYC).", "relaxation of the lowest candidates by B3LYP-D4 in C-PCM water, in PySCF, 7 runs (2 to 15 atoms): 12 to 165 s each on 4 vCPUs (AMD EPYC, Intel Xeon).", "vibrations by B3LYP-D4 in C-PCM water, in PySCF, 3 runs (2 to 15 atoms): 7 to 311 s each on 4 vCPUs (AMD EPYC).", "search by a learned potential (OrbMol-v2) plus a model of solvation, 2 runs (2 to 4 atoms): 11 to 14 s each on 4 vCPUs (AMD EPYC).", "def2-TZVPD single points in PySCF, in four functionals in SMD water, and in ωB97M-V also in C-PCM and a vacuum, 5 runs (2 to 19 atoms): 11 to 300 s each on 4 vCPUs (AMD EPYC)."]}